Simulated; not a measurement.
{"formula": "KSnSe3", "space_group": "P-1", "property": "Mössbauer parameters", "of": {"nucleus": "119Sn"}, "method": {"name": "r²SCAN+rVV10", "program": "dft", "known_error": "In our tests its isomer shifts missed 27 measured ones by 0.12 mm/s on average, and its splittings were typically a quarter off, and too large for tin(II)."}, "notes": ["The parameters are for atoms at rest. Velocities are for the γ ray of 23.87 keV. The splitting has the sign of eQVzz, for the excited level's tabulated quadrupole moment Q of −132 mb (Stone, IAEA, INDC(NDS)-0833, 2021).", "The isomer shift is against CaSnO₃ or SnO₂, from the density at the nucleus by a straight line that is fitted to the measured shifts of 27 sites. How well it ranks similar crystals hasn't been tested.", "Spin–orbit coupling is left out, which can move the gradients at and beside Sn. In our tests it moved some heavy elements' by next to nothing, and Bi's in Bi₂Se₃ by over half."], "caution": "The crystal's structure or ground state is in some doubt; see the notes after the results.", "values": {"sites": {"Sn": {"isomer_shift_mm_per_s": 1.49, "quadrupole_splitting_mm_per_s": -0.51, "Vzz_1e21_V_per_m2": 5.73, "asymmetry": 0.66, "Vzz_axis": "towards a neighbouring Se"}}}, "structure": {"cell": {"a": 6.936, "b": 6.68, "c": 8.222, "alpha": 115.42, "beta": 97.87, "gamma": 109.74}, "sites": [["K", "2i", 0.1173, 0.1553, 0.3533], ["Sn", "2i", 0.2982, 0.5956, 0.0742], ["Se", "2i", -0.0183, 0.534, 0.2337], ["Se", "2i", 0.3687, 0.2396, 0.0556], ["Se", "2i", 0.4247, -0.0101, 0.6207]], "relaxed_in": "r²SCAN+rVV10", "starting_structure": "a calculated one, made by putting other elements into a structure from the Materials Project or the Crystallography Open Database and relaxing it with the learned potential PET-OMat"}, "ground_state": {"method": "r²SCAN+rVV10", "program": "dft", "energy_above_hull_meV_per_atom": 24, "magnetic_order": "none"}, "notes_on_the_results": {"notes": ["By Löwdin's projections, Sn's valence shell holds 1.25 s and 2.07 p electrons, of which the p orbital along the axis of Vzz holds 0.68 electrons, and the two across it 0.70 each on average. These counts move charge from anions to cations, so they compare only between sites with like neighbours, and to about 0.03 electron. In our tests an imbalance of under 0.2 electron followed the gradient poorly. In a few test crystals an s electron was worth about +3.6 mm/s of shift, and a p electron −0.4.", "The remaining notes are on the crystal's structure and ground state.", "At its size, the gap in r²SCAN+rVV10 is typically 20 to 40% too narrow, by our tests, and can be under half the real one."]}, "run_times": {"this_property": ["r²SCAN+rVV10 single point with electric field gradients (10 atoms, 144 k-points): 18 s on 16 vCPUs (Intel Xeon).", "r²SCAN+rVV10 single point (10 atoms, 144 k-points): 26 s on 16 vCPUs (Intel Xeon).", "Together these used 12 vCPU-minutes."]}}